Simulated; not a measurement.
{"formula": "Co4Al13", "space_group": "C2/m", "property": "orbital make-up of the electronic states", "method": {"name": "r²SCAN, with Löwdin's projections of the states", "program": "our DFT code", "known_error": "In our tests on 61 crystals, our DFT code and VASP agreed within 0.05 eV on a centre and 1 point on a share nine times in ten, but another choice of orbitals often changes a share by 10 to 60% of itself, and typically moves a centre by 0.1 eV, or by 0.3 for an early metal's d and 0.7 for a metal's p."}, "notes": ["Our DFT code projects the states on free atoms' orbitals, made orthogonal by Löwdin's method, and our own script averages over energy, so counts and shares are approximate.", "A shell's centre is the mean energy of the middle 80% of its filled states, over all its element's atoms, and its marks are the means around their 10% and 90% points. Its count includes its share of the bonds, so a formally empty shell has one too.", "Energies are from the Fermi level, and states are counted down to −12 eV, or −17 for Al 3p. A shell may have gaps between its marks, so its centre is a mean and needn't be a level. Weight in a distant band can pull a mark far out, and the centre too.", "Densities of states are of both spins, and are converged to about 5%, except beside narrow peaks and in dips. Those at the Fermi level are averaged over about 0.1 eV, so beside a steep edge they take in its tail.", "The rest of the states lies in shells that aren't named, such as most elements' outer s, or in no orbital, as between the atoms. Most metals' empty p shells aren't projected on, so their neighbours' counts and shares take in part of that weight.", "The remaining notes are on the crystal's structure and ground state.", "r²SCAN puts the magnetic metals Cr, Fe and Co too low in energy beside many of their compounds, so one that has been made can seem unstable, most of all where that element is among its competing phases."], "values": {"filled_shells": {"Co 3d": {"electrons_per_atom": 8.1, "centre_eV": -2.27, "lower_mark_eV": -3.8, "upper_mark_eV": -1.1}, "Al 3p": {"electrons_per_atom": 2.2, "centre_eV": -4.53, "lower_mark_eV": -8.9, "upper_mark_eV": -1.3}}, "states_at_the_fermi_level_per_eV_per_atom": 0.31, "mean_states_per_eV_per_atom_in_ranges_from_the_fermi_level": {"−1.5 to 0 eV": 0.41, "−0.3 to 0 eV": 0.29, "0 to 0.3 eV": 0.29, "0 to 1.5 eV": 0.36}, "shares_at_the_fermi_level_percent": {"Al 3p": 45, "Co 3d": 39, "the rest": 16}, "states_at_the_fermi_level_per_eV_per_atom_of_its_element": {"Co 3d": 0.5, "Al 3p": 0.18}}, "structure": {"cell": {"a": 15.029, "b": 8.127, "c": 12.293, "beta": 107.75}, "sites": [["Co", "4i", 0.0997, 0, 0.5179], ["Co", "4i", 0.102, 0, 0.8752], ["Co", "4i", 0.4092, 0, 0.5158], ["Co", "4i", 0.4169, 0, 0.1152], ["Co", "8j", 0.1775, 0.2771, 0.2212], ["Al", "2a", 0, 0, 0], ["Al", "4h", 0, 0.2502, 0.5], ["Al", "4i", 0.0252, 0, 0.6699], ["Al", "4i", 0.1683, 0, 0.2135], ["Al", "4i", 0.2094, 0, 0.7335], ["Al", "4i", 0.2558, 0, 0.524], ["Al", "4i", 0.2621, 0, 0.9775], ["Al", "4i", 0.4043, 0, 0.7106], ["Al", "4i", 0.4224, 0, 0.9181], ["Al", "4i", 0.4354, 0, 0.3267], ["Al", "8j", 0.0076, 0.2321, 0.1716], ["Al", "8j", 0.1299, 0.2134, 0.3901], ["Al", "8j", 0.1375, 0.2182, 0.0218], ["Al", "8j", 0.178, 0.2793, 0.832], ["Al", "8j", 0.1847, 0.2792, 0.6129]], "relaxed_in": "r²SCAN", "starting_structure": "a calculated one from the Alexandria database"}, "ground_state": {"method": "r²SCAN", "program": "our DFT code", "energy_above_hull_meV_per_atom": 5, "magnetic_order": "none"}, "notes_on_the_results": {"notes": ["Within 1.5 eV of the Fermi level the density of states, per eV and atom and averaged over about 0.1 eV, is highest (0.79) at −1.35 eV. Within 1.5 eV of the Fermi level it is lowest (0.24) at −0.45 eV."]}, "run_times": {"this_property": ["Our DFT code, r²SCAN single point with density of states (51 atoms, 75 k-points, 600-point k-mesh for the density of states): 5.4 min on 16 vCPUs (AMD EPYC)."]}}